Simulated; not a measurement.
{"formula": "CuZn2Ta2O8", "space_group": "C2/c", "property": "a calculation that gave no result", "of": {"calculation": "magnetocrystalline anisotropy", "settings": {"functional": "r2SCAN", "self-consistent": false}}, "method": {"name": "magnetocrystalline anisotropy, for the crystal as relaxed in r²SCAN+U (U = 3 eV on Cu)", "program": "dft"}, "notes": ["The remaining notes are on the crystal's structure and ground state.", "In our tests on ten oxides and oxychlorides of divalent Cu, the gap in r²SCAN with a U missed measured ones by 0.4 eV on average, and was from 1.0 too narrow to 0.4 too wide.", "r²SCAN+U can choose the wrong magnetic order, or give one to a crystal that really has none."], "caution": "The crystal's structure or ground state is in some doubt; see the notes after the results.", "structure": {"cell": {"a": 19.033, "b": 5.93, "c": 5.162, "beta": 91.86}, "sites": [["Cu", "4e", 0, 0.1437, 0.25], ["Zn", "8f", 0.2207, 0.1533, 0.2392], ["Ta", "8f", 0.1149, 0.3403, 0.73], ["O", "8f", 0.0574, 0.1319, 0.5636], ["O", "8f", 0.0708, 0.3863, 0.0617], ["O", "8f", 0.181, 0.3992, 0.4374], ["O", "8f", 0.1922, 0.1443, 0.8645]], "relaxed_in": "r²SCAN+U (U = 3 eV on Cu)", "starting_structure": "a calculated one from the Materials Project"}, "ground_state": {"method": "r²SCAN+U", "program": "dft", "energy_above_hull_meV_per_atom": 33, "magnetic_order": "ferromagnetic", "kind_of_order_is_decided_in_this_method": false}, "notes_on_the_results": {"notes": ["The anisotropy is not settled, since second variation couldn't be solved, and self-consistent runs alone aren't made for an order of so low a symmetry. The finest k-mesh has 60 points, with a smearing of 0.05 eV.", "The remaining notes are on the crystal's structure and ground state.", "The magnetic order is undecided, since the lowest states are too close to rank with confidence.", "The gap depends on the order: in r²SCAN+U and on the same k-points, another state, with opposed spins and no net moment, has a gap that is 0.06 eV wider."]}, "run_times": {"this_calculation": ["r²SCAN single point with force-theorem magnetic anisotropy, stopped by an error (26 atoms, 36 k-points, spin-polarised): 36 s on 16 vCPUs (AMD EPYC).", "r²SCAN single point, 2 runs (26 atoms, spin-polarised): 16 s (36 k-points) and 28 s (60 k-points) on 16 vCPUs (AMD EPYC).", "pymatgen, Ewald sums of magnetic dipoles: 1 s on 4 vCPUs (AMD EPYC).", "Together these used 21 vCPU-minutes."]}}